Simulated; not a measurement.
{"formula": "BaRuO4Cl", "space_group": "P-1", "property": "band gap", "method": {"name": "HSE06, without phonons or spin–orbit coupling", "program": "dft", "known_error": "In our one test on a magnet of a 4d or 5d metal HSE06's gap was about 2 eV wider than the measured one, and in 44 magnetic insulators of 3d metals it missed by 0.7 eV on average."}, "notes": ["The least direct gap is taken within one spin.", "An atomic sphere holds only a third to three quarters of a 4d or 5d ion's spin.", "Coordinates of k are in the reciprocal axes of the conventional cell.", "The remaining notes are on the crystal's structure and ground state.", "r²SCAN can choose the wrong magnetic order, or give one to a crystal that really has none."], "caution": "The crystal's structure or ground state is in some doubt; see the notes after the results.", "values": {"band_gap_eV": 1.59, "gap_type": "indirect, but nearly direct", "valence_top_at": "zone-boundary point k = (0.5, 0.5, 0)", "conduction_bottom_at": "zone-boundary point k = (0, 0.5, 0)", "least_direct_gap_eV": 1.62, "least_direct_gap_at": "zone-boundary point k = (0, 0.5, 0)", "sizes_of_the_largest_moments_within_atomic_spheres_μB": {"Ru": 0.38, "O": 0.15}}, "structure": {"cell": {"a": 5.683, "b": 7.448, "c": 7.613, "alpha": 78.19, "beta": 72.61, "gamma": 82.78}, "sites": [["Ba", "2i", 0.2237, 0.3778, 0.2227], ["Ru", "2i", 0.4159, 0.7919, 0.333], ["Cl", "2i", 0.1989, 0.7206, 0.9052], ["O", "2i", 0.1765, 0.6491, 0.4589], ["O", "2i", 0.2881, 0, 0.2521], ["O", "2i", 0.3862, 0.215, 0.5349], ["O", "2i", 0.4346, 0.3207, 0.8522]], "relaxed_in": "r²SCAN", "starting_structure": "a calculated one from the Alexandria database"}, "ground_state": {"method": "r²SCAN", "program": "dft", "energy_above_hull_meV_per_atom": 79, "band_gap_eV": 0.25, "magnetic_order": "ferromagnetic", "kind_of_order_is_decided_in_this_method": false}, "notes_on_the_results": {"notes": ["Both edges belong to the majority spin.", "The remaining notes are on the crystal's structure and ground state.", "The crystal's relaxation began in space group C2/m with 14 atoms in the primitive cell, and didn't keep that symmetry.", "The magnetic order is undecided, since the lowest states are too close to rank with confidence.", "The gap depends on the order: in r²SCAN and on the same k-points, another state, with opposed spins and no net moment, has a gap that is 0.13 eV wider.", "The ground state leaves out spin–orbit coupling, which is strong on Ru, and can change or remove the moments, and with them the order and any gap."]}, "run_times": {"this_property": ["HSE06 single point with band energies, 2 runs (14 atoms, 24 k-points, spin-polarised): 66 s (bands at 5 k-points) and 92 s (bands at 7 k-points) on 16 vCPUs (Intel Xeon)."]}}